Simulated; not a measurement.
{"formula": "ScFeIn2", "space_group": "Cmcm", "property": "magnetocrystalline anisotropy and orbital moments", "method": {"name": "r²SCAN with spin–orbit coupling, in the projected form, by second variation, summed by tetrahedra", "program": "dft", "known_error": "On 20 ferromagnetic metals in our tests, given their measured structures and orders, it had the measured easy direction for 16 and the anisotropy constant within a factor of two for 10, but another order can reverse its sign. r²SCAN has no unique form for spins that can tilt. On 60 random magnets with small cells, in the DFT code but with smearing, older PAW data and coarser k-meshes, the spin–orbit part in its multicollinear form, which we trust less, differed from the projected form's by a median of 21%, and had the other sign for 6. In the projected form, second variation came within 10% of self-consistent runs for 56 of the 58 of those that had both."}, "notes": ["The anisotropy is for 0 K, and includes the dipolar energy. We haven't tested the orbital moments against measurements.", "The remaining notes are on the crystal's structure and ground state.", "r²SCAN puts the magnetic metals Cr, Fe and Co too low in energy beside many of their compounds, so one that has been made can seem unstable, most of all where that element is among its competing phases.", "r²SCAN can give a metal moments that are too large, or that the real one lacks, and can choose the wrong order."], "caution": "Some of these results are doubtful; see the notes after them.", "structure": {"cell": {"a": 4.163, "b": 10.377, "c": 7.422}, "sites": [["Sc", "4c", 0, 0.0745, 0.25], ["Fe", "4c", 0, 0.7852, 0.25], ["In", "8f", 0, 0.3642, 0.0492]], "relaxed_in": "r²SCAN", "starting_structure": "a guess, made by putting other elements into a known structure and scaling its cell"}, "values": {"anisotropy_constant_MJ_per_m3": 0.048, "anisotropy_energy_meV_per_magnetic_atom": 0.024, "easy_axis": "c", "hard_axis": "a", "direction_is_clear_of_the_k_point_error": false, "spin_magnetisation_T": 0.31, "orbital_moments_μB": {"spins along c": {"Sc": -0.007, "Fe": 0.075}, "spins along b": {"Sc": -0.015, "Fe": 0.077}}}, "ground_state": {"method": "r²SCAN", "program": "dft", "energy_above_hull_meV_per_atom": 208, "magnetic_order": "ferromagnetic"}, "notes_on_the_results": {"notes": ["Spin–orbit coupling is added to the collinear state by second variation. In r²SCAN the spin moments within atomic spheres are Sc −0.24, Fe 2.61 μB.", "The easiest direction comes out as c. Spins along b cost 0.024 meV per magnetic atom more, and along a, the hardest, 0.606. The barrier between the first two is K = 0.048 MJ/m³, to within about 0.024 from the k-points and how they are summed. K is too near its error, so which direction is easier isn't settled.", "In meV per magnetic atom, the energy along b less that along c is made of +0.0187 from spin–orbit coupling in second variation with smearing, −0.0104 from removing the smearing and +0.0158 from the dipolar fields between the atoms (without a sample's shape). Half the change in each element's spin–orbit energy is Sc −0.0075, Fe −0.0261, In +0.0444. That splits what two elements cause together equally between them, and would add up to the first part if second order were exact. Here the shares add up to +0.0107, which is far from it, so they are at best a rough guide to which element causes the anisotropy.", "Orbital moments are means over a site's atoms, projected on orthogonalised (Löwdin) atomic orbitals, in second variation, and positive where parallel to the atom's spin.", "The anisotropy field 2|K|/M would be 0.389 T and the hardness 0.79, but no field, magnetic hardness or energy product is given as a value, since K's sign isn't settled.", "The elements' parts nearly cancel, so second variation may be far off a self-consistent result.", "The dipolar part is summed over the spin density of the run without spin–orbit coupling. It leaves out each atom's field on itself, taking an atom to be all the points that lie nearest to it. With touching spheres as the atoms, it would be +0.0177 meV per magnetic atom, in place of +0.0158.", "In its projected form, r²SCAN sees the spin density only along the direction that is being tested, so a tilt of the spins away from that direction has no exchange field.", "The finest k-mesh has 2,400 points. The directions' energies are summed on it by tetrahedra, which have no smearing but converge more slowly with the k-mesh. The density, the spin and orbital moments and the elements' shares have a Gaussian smearing of 0.1 eV. The PAW data and the cutoff, of 561 eV, are the defaults of the DFT code."]}, "run_times": {"this_property": ["r²SCAN single point (8 atoms, 300 k-points, spin-polarised): 28 s on 4 vCPUs (Intel Xeon).", "NumPy and SciPy, dipolar sum over the spin density: 4 s on 4 vCPUs (Intel Xeon).", "r²SCAN single point with force-theorem magnetic anisotropy, continued from the converged state (8 atoms, 300 k-points, 2,400-point k-mesh for the non-self-consistent bands, spin-polarised): 3.6 min on 4 vCPUs (Intel Xeon).", "Together these used 17 vCPU-minutes."]}}